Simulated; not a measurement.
{"material": "amorphous Nb₀.₉Hf₀.₁O₂.₄₅ on monolayer MoS₂", "family": "amorphous insulators on monolayer channels", "design": {"channel": "MoS2", "host": "Nb", "guest": "Hf", "share": 0.1, "nitrogen": 0}, "what": "one cell of amorphous Nb₀.₉Hf₀.₁O₂.₄₅", "formula": "Hf3Nb26O71", "method": "Quenched from the melt with the learned potential PET-MAD, which also gave the vibrations, and relaxed with its cell in r²SCAN (our DFT code). The gap with vibrations is from one snapshot, so its difference from the gap at rest is noisy. A gap is at Γ. It passes over one filled level for every 20 anions, and up to as many empty ones that are spread over fewer than ten atoms. The number of empty levels that are passed over is 0 in r²SCAN, 0 in HSE06, and in dielectric-dependent PBE0 0 at rest and 1 in the snapshot. So those four gaps may not all end on the same level. With no empty level passed over in each, and the same filled ones, the gaps would be 3.48, 4.50, 5.16 and 4.77 eV. Our DFT code is version 0.2.0, and VASP is version 6.6.1, in our patched build r10. PET-MAD gives forces in two ways, as the gradient of its energy and by a quicker direct prediction, which needn't agree with it. This cell was quenched with the gradient, and the glasses in the method's own check against measurements with the direct forces. The optical permittivity is from r²SCAN in VASP.", "check_against_measurements": {"summary": "This method failed its check, against 20 barriers for holes by photoemission on MoS₂ and WS₂ of one or more layers. A change of insulator was 1.31 eV off (root mean square), where 0.5 was allowed and predicting no change gives 1.28. The values were 1.0 eV off, and the worst, one each of TiO₂ and ZnO, 2.5 eV. Three changes of channel on silica were 0.95 eV off, against 0.57. Six conduction edges by internal photoemission were from 0.4 eV too low to 1.4 eV too high. These figures are from before hydrogen was tethered to the anions in the melt. The channel's gap, which the barrier for electrons subtracts, is unchecked, as are the density, the permittivity and the bonds.", "properties": {}}, "caveats": ["By our own rule, a cell is partly crystallised if its cations' strongest Bragg peak is over half a perfect crystal's. Glassy ones have 0.15 to 0.4 of it, and some lie between.", "The hybrid's gaps of these glasses can miss those of real films by about 2 eV either way. Silica's is 9.9 eV against a measured 8.9 (Afanas'ev and Stesmans, 2000)."], "quench_ps": 13.8, "partly_crystallised": false, "density_g_cm3": 4.265, "optical_permittivity_zz": 4.194, "gap_ev": {"r2scan": 3.48, "hse06": 4.497, "dielectric_dependent_pbe0": 5.156, "dielectric_dependent_pbe0_with_vibrations": 4.963}, "cations": {"Hf": {"anions_around": 6.0, "median_bond_angstrom": 2.108}, "Nb": {"anions_around": 5.308, "median_bond_angstrom": 1.944}}, "largest_force_left_ev_angstrom": 0.028, "structure_from_learned_potential": {"lattice_angstrom": [[11.774, 0.0, 0.0], [0.0, 11.774, 0.0], [0.0, 0.0, 11.774]], "sites_fractional": [["Hf", 0.3872, 0.8426, 0.5967], ["Nb", 0.6215, 0.2456, 0.336], ["Hf", 0.5832, 0.6297, 0.1042], ["Nb", 0.8286, 0.0714, 0.6845], ["Nb", 0.0937, 0.4737, 0.4926], ["O", 0.8644, 0.7412, 0.866], ["O", 0.4401, 0.8857, 0.2484], ["Nb", 0.8774, 0.046, 0.103], ["O", 0.8781, 0.6603, 0.117], ["O", 0.9072, 0.9208, 0.713], ["O", 0.7795, 0.6173, 0.4086], ["O", 0.5208, 0.5437, 0.8594], ["O", 0.4449, 0.4497, 0.638], ["Nb", 0.2363, 0.842, 0.8402], ["O", 0.2354, 0.1825, 0.9943], ["O", 0.2069, 0.8198, 0.287], ["O", 0.7104, 0.0926, 0.5853], ["O", 0.4454, 0.1675, 0.0885], ["O", 0.0917, 0.3359, 0.5798], ["O", 0.8078, 0.7348, 0.605], ["O", 0.6345, 0.7565, 0.7759], ["O", 0.6277, 0.8284, 0.4151], ["Nb", 0.4176, 0.4682, 0.2465], ["O", 0.5335, 0.272, 0.4885], ["Nb", 0.5414, 0.0012, 0.7686], ["O", 0.2799, 0.0786, 0.2437], ["Nb", 0.7834, 0.8014, 0.7472], ["Nb", 0.3926, 0.5769, 0.5405], ["O", 0.9685, 0.5584, 0.9578], ["O", 0.5413, 0.7388, 0.9881], ["O", 0.645, 0.1838, 0.1842], ["O", 0.1117, 0.9775, 0.7906], ["O", 0.8954, 0.1874, 0.1692], ["O", 0.9935, 0.1871, 0.3785], ["O", 0.102, 0.7682, 0.8903], ["Nb", 0.1374, 0.0794, 0.9142], ["Nb", 0.8341, 0.7982, 0.1998], ["O", 0.7888, 0.4664, 0.7824], ["O", 0.8077, 0.9781, 0.4275], ["O", 0.6262, 0.3156, 0.7178], ["Nb", 0.8606, 0.4842, 0.0553], ["O", 0.9244, 0.8575, 0.0631], ["O", 0.125, 0.2474, 0.1744], ["O", 0.0167, 0.7815, 0.5618], ["O", 0.5325, 0.6088, 0.2747], ["Nb", 0.9209, 0.6874, 0.484], ["Nb", 0.6503, 0.9785, 0.4712], ["Nb", 0.4932, 0.685, 0.8394], ["O", 0.9286, 0.4227, 0.1846], ["O", 0.4284, 0.6883, 0.6766], ["Nb", 0.3, 0.1971, 0.1392], ["O", 0.3935, 0.487, 0.409], ["O", 0.4528, 0.5214, 0.1017], ["Nb", 0.6342, 0.6705, 0.387], ["O", 0.7574, 0.0886, 0.0063], ["O", 0.4107, 0.9067, 0.7703], ["O", 0.007, 0.0643, 0.9966], ["O", 0.1221, 0.2018, 0.8031], ["O", 0.5483, 0.3764, 0.2746], ["Nb", 0.1572, 0.6736, 0.2575], ["Nb", 0.3204, 0.9346, 0.3154], ["O", 0.8398, 0.3523, 0.9726], ["O", 0.2464, 0.9582, 0.9517], ["O", 0.3277, 0.3382, 0.2081], ["O", 0.6912, 0.7293, 0.2117], ["O", 0.5507, 0.0404, 0.9227], ["Nb", 0.6062, 0.1565, 0.0307], ["O", 0.2745, 0.5775, 0.2436], ["Nb", 0.0041, 0.2899, 0.252], ["O", 0.327, 0.264, 0.6594], ["O", 0.9522, 0.077, 0.5837], ["O", 0.7075, 0.5249, 0.0643], ["O", 0.179, 0.0812, 0.6002], ["O", 0.5589, 0.6073, 0.5055], ["O", 0.771, 0.9463, 0.1815], ["O", 0.5487, 0.929, 0.5995], ["O", 0.9612, 0.543, 0.5495], ["O", 0.225, 0.8433, 0.6699], ["O", 0.0818, 0.9557, 0.4485], ["Nb", 0.7491, 0.3348, 0.8289], ["Nb", 0.4934, 0.2994, 0.6347], ["Hf", 0.0699, 0.9364, 0.6239], ["O", 0.2252, 0.5358, 0.5519], ["O", 0.975, 0.9946, 0.2415], ["O", 0.9097, 0.7817, 0.3393], ["O", 0.5814, 0.0795, 0.3798], ["O", 0.0973, 0.6891, 0.1137], ["O", 0.8376, 0.2045, 0.7706], ["O", 0.0643, 0.622, 0.3813], ["Nb", 0.9825, 0.7174, 0.9886], ["Nb", 0.1783, 0.2223, 0.656], ["O", 0.6253, 0.283, 0.9466], ["Nb", 0.9603, 0.0315, 0.3916], ["O", 0.3524, 0.9528, 0.4686], ["O", 0.4976, 0.1347, 0.7107], ["O", 0.3569, 0.7218, 0.4782], ["O", 0.0856, 0.3962, 0.3547], ["O", 0.33, 0.725, 0.8808], ["O", 0.7584, 0.2804, 0.3729], ["O", 0.7124, 0.9644, 0.7652]]}, "structure_after_r2scan": {"lattice_angstrom": [[11.419, 0.149, 0.191], [0.149, 11.666, -0.045], [0.191, -0.045, 11.95]], "sites_fractional": [["Hf", 0.405, 0.8482, 0.5931], ["Nb", 0.6353, 0.2649, 0.3291], ["Hf", 0.5754, 0.618, 0.1023], ["Nb", 0.8399, 0.0792, 0.6807], ["Nb", 0.0812, 0.4757, 0.5089], ["O", 0.8666, 0.7347, 0.8564], ["O", 0.4298, 0.8938, 0.2501], ["Nb", 0.8739, 0.0332, 0.1086], ["O", 0.8601, 0.6483, 0.0852], ["O", 0.9179, 0.922, 0.7083], ["O", 0.7776, 0.6571, 0.3983], ["O", 0.5415, 0.5429, 0.8414], ["O", 0.4551, 0.4569, 0.6337], ["Nb", 0.2406, 0.8458, 0.8302], ["O", 0.2115, 0.1791, 0.0169], ["O", 0.206, 0.8063, 0.2874], ["O", 0.728, 0.0974, 0.5763], ["O", 0.4289, 0.1577, 0.0975], ["O", 0.0959, 0.3363, 0.5917], ["O", 0.8076, 0.7395, 0.6093], ["O", 0.6274, 0.7931, 0.7823], ["O", 0.5996, 0.8379, 0.4142], ["Nb", 0.3959, 0.4735, 0.2485], ["O", 0.5662, 0.2824, 0.4917], ["Nb", 0.5473, 0.0035, 0.7733], ["O", 0.2626, 0.0752, 0.2592], ["Nb", 0.7908, 0.8117, 0.7459], ["Nb", 0.3843, 0.5808, 0.5413], ["O", 0.9885, 0.5439, 0.9483], ["O", 0.5383, 0.7262, 0.9861], ["O", 0.6348, 0.1947, 0.1833], ["O", 0.1183, 0.9824, 0.7848], ["O", 0.8849, 0.1734, 0.173], ["O", 0.9642, 0.1705, 0.3784], ["O", 0.1044, 0.7668, 0.8787], ["Nb", 0.1347, 0.0797, 0.9163], ["Nb", 0.836, 0.7802, 0.1878], ["O", 0.7909, 0.473, 0.856], ["O", 0.824, 0.9465, 0.433], ["O", 0.6483, 0.3347, 0.7192], ["Nb", 0.8554, 0.4675, 0.0294], ["O", 0.9145, 0.8491, 0.0576], ["O", 0.1069, 0.2526, 0.2026], ["O", 0.0076, 0.8075, 0.5298], ["O", 0.506, 0.6196, 0.2678], ["Nb", 0.9208, 0.6926, 0.4752], ["Nb", 0.663, 0.9815, 0.4685], ["Nb", 0.5031, 0.6855, 0.8331], ["O", 0.9252, 0.4208, 0.1647], ["O", 0.4428, 0.6918, 0.6693], ["Nb", 0.2772, 0.1941, 0.1584], ["O", 0.3764, 0.4923, 0.4108], ["O", 0.4417, 0.5097, 0.102], ["Nb", 0.6151, 0.6831, 0.3731], ["O", 0.7387, 0.0629, 0.0243], ["O", 0.4035, 0.9198, 0.7606], ["O", 0.9935, 0.0565, 0.9874], ["O", 0.1395, 0.2065, 0.8101], ["O", 0.543, 0.3871, 0.2838], ["Nb", 0.129, 0.6779, 0.2549], ["Nb", 0.308, 0.9322, 0.3305], ["O", 0.8412, 0.3131, 0.9848], ["O", 0.2457, 0.9576, 0.948], ["O", 0.3198, 0.332, 0.2261], ["O", 0.6828, 0.7187, 0.2048], ["O", 0.538, 0.0333, 0.9264], ["Nb", 0.5904, 0.1476, 0.0379], ["O", 0.2449, 0.5662, 0.2411], ["Nb", 0.9681, 0.2976, 0.2659], ["O", 0.3464, 0.267, 0.6564], ["O", 0.9691, 0.0773, 0.5808], ["O", 0.6989, 0.4993, 0.0707], ["O", 0.1979, 0.0847, 0.6058], ["O", 0.5599, 0.5989, 0.4866], ["O", 0.7761, 0.9319, 0.2043], ["O", 0.5654, 0.9385, 0.6033], ["O", 0.9497, 0.5557, 0.5669], ["O", 0.231, 0.8375, 0.6614], ["O", 0.1201, 0.9687, 0.4393], ["Nb", 0.7475, 0.3278, 0.8479], ["Nb", 0.5151, 0.3089, 0.6353], ["Hf", 0.0869, 0.9413, 0.616], ["O", 0.2175, 0.5407, 0.5675], ["O", 0.9932, 0.9857, 0.2344], ["O", 0.9505, 0.7529, 0.3], ["O", 0.6123, 0.0938, 0.3791], ["O", 0.0879, 0.6926, 0.1061], ["O", 0.849, 0.211, 0.771], ["O", 0.067, 0.6136, 0.4003], ["Nb", 0.9864, 0.7017, 0.9736], ["Nb", 0.1938, 0.2264, 0.663], ["O", 0.6161, 0.2689, 0.9437], ["Nb", 0.9763, 0.015, 0.3834], ["O", 0.3671, 0.9597, 0.4712], ["O", 0.5236, 0.1455, 0.7202], ["O", 0.3607, 0.7275, 0.4771], ["O", 0.0364, 0.3936, 0.38], ["O", 0.3349, 0.7237, 0.8699], ["O", 0.7813, 0.3138, 0.3355], ["O", 0.7238, 0.982, 0.7683]]}, "run_times": ["r²SCAN and HSE06 on the channel in our DFT code, 2 runs (3 to 12 atoms): 8 to 30 s each on 16 vCPUs (AMD EPYC, Intel Xeon).", "melt and quench of the film with PET-MAD, 16 runs (119 atoms): 1,902 to 2,332 s each on 4 vCPUs (AMD EPYC).", "relaxation of the sheet on the film with PET-MAD and D3, 16 runs (155 atoms): 272 to 881 s each on 4 vCPUs (AMD EPYC, Intel Xeon).", "r²SCAN+rVV10 relaxation of the stack in our DFT code, 16 runs (155 atoms): 71 to 237 s each on 16 vCPUs (AMD EPYC, Intel Xeon).", "melt, quench and vibrations of the glass with PET-MAD, on its energy's gradient, 6 runs (100 atoms): 2,597 to 3,628 s each on 4 vCPUs (AMD EPYC, Intel Xeon).", "r²SCAN relaxation of the glass in our DFT code, 6 runs (100 atoms): 145 to 1,783 s each on 16 vCPUs (AMD EPYC, Intel Xeon).", "levels of the glass in our DFT code, once with HSE06 and twice with dielectric-dependent PBE0, 6 runs (100 atoms): 257 to 800 s each on 16 vCPUs (AMD EPYC, Intel Xeon)."]}